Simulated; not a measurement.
{"formula": "C18H12N2NiO4", "space_group": "C2/m", "property": "Bader charges", "method": {"name": "r²SCAN+rVV10, with Bader's analysis of the density", "program": "our DFT code", "known_error": "In our tests on over 100 crystals, our DFT code's and VASP's mean charges of an element differed by 0.01 e in the median, and by about 0.3 e at most, in perchlorates, where our DFT code's match a calculation with all the electrons."}, "notes": ["Sites are numbered by element in the order of the structure's list, and are given only where an element's atoms differ by 0.05 e or more.", "A Bader charge is not an oxidation state: in a salt it's usually smaller, and in an alloy it also counts how the atoms share the space.", "Our own script averages the atoms' charges, and gives any maximum of the density on a bond between two like atoms of a non-metal or metalloid to those atoms.", "The remaining notes are on the crystal's structure and ground state.", "Without a U, the gap in r²SCAN+rVV10 of a compound with moments on an open d shell can be several times too narrow.", "r²SCAN+rVV10 can choose the wrong magnetic order, or give one to a crystal that really has none."], "structure": {"cell": {"a": 15.401, "b": 10.169, "c": 11.12, "beta": 115.2}, "sites": [["N", "4i", 0.1209, 0, 0.3369], ["N", "4i", 0.1565, 0, 0.9926], ["H", "4i", 0.3649, 0, 0.5652], ["H", "4i", 0.4672, 0, 0.2612], ["H", "8j", 0.1334, 0.3765, 0.1736], ["H", "8j", 0.1213, 0.2018, 0.3454], ["H", "8j", 0.142, 0.2126, 0.5778], ["H", "8j", 0.1617, 0.202, 0.9862], ["H", "8j", 0.1598, 0.2126, 0.7649], ["Ni", "4i", 0.1324, 0, 0.1594], ["C", "4g", 0, 0.2166, 0], ["C", "4g", 0, 0.3634, 0], ["C", "4i", 0.1432, 0, 0.6006], ["C", "4i", 0.153, 0, 0.7386], ["C", "4i", 0.3048, 0, 0.3017], ["C", "4i", 0.4062, 0, 0.4032], ["C", "4i", 0.4244, 0, 0.5373], ["C", "4i", 0.4817, 0, 0.3657], ["C", "8j", 0.0754, 0.4319, 0.0985], ["C", "8j", 0.1261, 0.1129, 0.4016], ["C", "8j", 0.1371, 0.1174, 0.5317], ["C", "8j", 0.1591, 0.1125, 0.9318], ["C", "8j", 0.1573, 0.1173, 0.8067], ["O", "8j", 0.0522, 0.1613, 0.1081], ["O", "8j", 0.2378, 0.3916, 0.7382]], "relaxed_in": "r²SCAN+rVV10", "starting_structure": "a measured one from the Crystallography Open Database"}, "values": {"mean_charges_e": {"N": -1.31, "H": 0.09, "Ni": 1.33, "C": 0.29, "O": -1.25}, "charges_of_unlike_sites_e": {"H1": 0.05, "H2": 0.06, "H3": 0.07, "H4": 0.1, "H5": 0.1, "H6": 0.08, "H7": 0.12, "C1": 1.72, "C2": -0.04, "C3": -0.02, "C4": -0.01, "C5": 1.71, "C6": -0.04, "C7": -0.03, "C8": -0.02, "C9": -0.04, "C10": 0.54, "C11": -0.03, "C12": 0.54, "C13": -0.03}, "mean_basin_volumes_Å3": {"N": 12.7, "H": 6.7, "Ni": 9.0, "C": 10.7, "O": 15.7}}, "ground_state": {"method": "r²SCAN+rVV10", "program": "our DFT code", "energy_above_hull_meV_per_atom": 198, "magnetic_order": "antiferromagnetic"}, "notes_on_the_results": {"notes": ["The basins leave out 6% of the cell, where the density is under 0.001 electrons per bohr³.", "The remaining notes are on the crystal's structure and ground state.", "Its volume ends 5% smaller and its cell's a ends 7% shorter than in the measured structure from which it began."]}, "run_times": {"this_property": ["Our DFT code, r²SCAN+rVV10 single point with Bader charges (148 atoms, 24 k-points, spin-polarised): 11 min on 16 vCPUs (AMD EPYC)."]}}